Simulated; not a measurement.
{"formula": "Fe3Ni4Ir", "space_group": "C2/m", "property": "plasma frequency and Fermi velocity", "method": {"name": "r²SCAN", "program": "The DFT code and BoltzTraP2 26.3.1", "known_error": "In our tests on 28 metals, its plasma frequencies missed the measured ones by 13% in the median and were mostly too high, most of all in the magnets Fe and FeSn, at 1.7 and 2.6 times the measured."}, "notes": ["BoltzTraP2 interpolated the bands from 1677 irreducible k-points. The sums over the Fermi surface are at 300 K, without spin–orbit coupling. The plasma frequency is Drude's, unscreened. All electrons are taken to have one mean free path λ, which isn't calculated. Correlations that make electrons heavier are left out.", "These are the figures of the magnetic order that is given, and can change much with that order.", "The remaining notes are on the crystal's structure and ground state.", "r²SCAN puts the magnetic metals Cr, Fe and Co too low in energy beside many of their compounds, so one that has been made can seem unstable, most of all where that element is among its competing phases.", "The magnetic orders were compared without spin–orbit coupling, which is strong on Ir, and can change which is lowest.", "r²SCAN can give a metal moments that are too large, or that the real one lacks, and can choose the wrong order."], "values": {"plasma_frequency_eV": 4.82, "rms_fermi_velocity_1e5_m_per_s": 4.46, "resistivity_times_mean_free_path_1e-16_ohm_m2": 11.3, "lowest_plasma_frequency_eV": 4.7, "highest_plasma_frequency_eV": 4.94, "resistivity_times_mean_free_path_along_best_axis_1e-16_ohm_m2": 10.4, "resistivity_times_mean_free_path_along_worst_axis_1e-16_ohm_m2": 12.2, "spin_polarisation_of_current_percent": 46}, "structure": {"cell": {"a": 8.079, "b": 3.586, "c": 7.158, "beta": 116.43}, "sites": [["Fe", "2a", 0, 0, 0], ["Fe", "4i", 0.4968, 0, 0.2451], ["Ni", "4i", 0.2471, 0, 0.372], ["Ni", "4i", 0.2532, 0, 0.8774], ["Ir", "2c", 0, 0, 0.5]], "relaxed_in": "r²SCAN", "starting_structure": "a calculated one from the Alexandria database"}, "ground_state": {"method": "r²SCAN", "program": "dft", "energy_above_hull_meV_per_atom": 42, "magnetic_order": "ferromagnetic"}, "notes_on_the_results": {"notes": ["The plasma frequency is 4.94 eV along b, 4.82 at 7° from a and 4.70 at 7° from the normal to the ab plane, with a root mean square of 4.82.", "The resistivity times λ is 10.4 × 10⁻¹⁶ Ω m² along b, 11.4 along a and 12.2 normal to the ab plane, with a harmonic mean of 11.3.", "The mean plasma frequency is 4.11 eV for the majority spin and 2.52 eV for the minority spin, which add in squares. In these sums the two spins have 0.16 and 0.35 states per eV and atom, with root-mean-square velocities of 6.77 and 2.82 × 10⁵ m/s. With one relaxation time, the current's spin polarisation is 46%, in favour of the majority spin."]}, "run_times": {"this_property": ["r²SCAN single point with band energies, 9 runs (8 atoms, 960 k-points, spin-polarised): from 24 s (bands at 419 k-points) to 35 s (bands at 320 k-points) on 16 vCPUs (AMD EPYC), summing to 4.4 min.", "BoltzTraP2, band interpolation and Boltzmann transport, 3 runs (8 atoms, 12 bands): from 21 s (224 irreducible k-points) to 27 s (1,677 irreducible k-points) on 4 vCPUs (Intel Xeon), summing to 70 s.", "Together these used 75 vCPU-minutes."]}}